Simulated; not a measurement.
{"formula": "MoAs4", "space_group": "C2/c", "property": "relaxed structure and formation energy", "method": {"name": "r²SCAN", "program": "dft", "known_error": "On compounds other than oxides and halides in our tests, it missed measured formation enthalpies by 0.06 eV per atom and volumes by 1.6% on average. Its competing phases and elements may have used any of our builds. Put on one zero, their energies agreed within 0.13 meV per atom in nine of ten, but about one magnetic run in fifty ended in another state."}, "notes": ["A learned potential took the relaxation's first steps, and DFT finished it. No distortion of lower symmetry was looked for, except any that an order of spins or orbitals brings, so the crystal may be unstable against one.", "The hull is built from a list of measured and predicted phases of these elements, in the same method. Most of those were relaxed by a learned potential and then loosely by DFT, which in a few left the potential's cell as it was.", "In our tests the cohesive energies of 22 transition metals missed by 0.4 eV per atom on average, and a compound carries its elements' errors in proportion.", "The states at the Fermi level are averaged over about 0.1 eV.", "A label such as As1 counts that element's sites, in the structure's order.", "The formation energy is relative to bcc Mo and black As (not its usual form).", "Our list of phases has no other structure of this formula, so none was compared."], "values": {"formation_energy_eV_per_atom": -0.094, "energy_above_hull_meV_per_atom": 66, "cohesive_energy_eV_per_atom": 3.52, "band_gap_eV": 0.0, "states_at_fermi_level_per_eV_per_atom": 0.14, "unenhanced_sommerfeld_coefficient_mJ_per_K2_per_mol_of_atoms": 0.33, "density_g_per_cm3": 6.64, "volume_Å3_per_atom": 19.79, "magnetic_order": "none", "dimensions_of_bonding": 3, "is_polar": false, "nearest_neighbours_Å": {"As–As": 2.43, "Mo–As": 2.48}, "neighbours": {"Mo": "6 As (2 at 2.48 and 4 at 2.58 Å) and 2 Mo at 3.36 Å [MoAs₆ octahedron, angles 81 to 97°]", "As1": "3 As (2 at 2.43 and 1 at 2.49 Å) and 1 Mo at 2.58 Å", "As2": "2 As at 2.47 and 2.49 Å and 2 Mo at 2.48 and 2.58 Å"}, "lowest_mixture_of_other_formulas": [{"formula": "MoAs2", "space_group": "C2/m", "share_of_atoms": 0.6, "formation_energy_eV_per_atom": -0.267, "structure_is_from": "the Materials Project"}, {"formula": "As", "share_of_atoms": 0.4}], "energy_above_that_mixture_meV_per_atom": 66}, "structure": {"cell": {"a": 5.749, "b": 11.87, "c": 6.181, "beta": 110.25}, "sites": [["Mo", "4e", 0, 0.0559, 0.25], ["As", "8f", 0.2248, 0.2832, 0.8071], ["As", "8f", 0.2289, 0.4106, 0.3256]], "relaxed_in": "r²SCAN", "before_relaxation": {"source": "a calculated one from the Alexandria database", "space_group": "C2/c", "cell": {"a": 5.813, "b": 11.97, "c": 6.194, "beta": 110.03}, "sites": [["Mo", "4e", 0, 0.0547, 0.25], ["As", "8f", 0.2255, 0.2854, 0.8063], ["As", "8f", 0.2304, 0.4097, 0.3272]]}}, "notes_on_the_results": {"notes": ["Through its 6 As, Mo shares edges with 2 Mo.", "The relaxed crystal is itself among the listed phases, one built by analogy with a form of MoP₄.", "No moments survive from a start with parallel spins.", "It has no gap, as the valence and conduction bands overlap, by at least 0.41 eV."]}, "run_times": {"relaxation_and_ground_state": ["The learned potential PET-MAD, first guess at the structure, which DFT may not use (10 atoms): 12 s on 4 vCPUs (AMD EPYC).", "r²SCAN single point, 2 runs (10 atoms): 15 s (48 k-points, spin-polarised) and 15 s (192 k-points, light settings) on 4 vCPUs (AMD EPYC).", "r²SCAN single point, 2 runs (10 atoms): 10 s (192 k-points, spin-polarised, light settings) and 14 s (525 k-points) on 16 vCPUs (AMD EPYC).", "r²SCAN relaxation (10 atoms, 240 k-points, 7 steps): 14 s on 16 vCPUs (AMD EPYC).", "r²SCAN single point with band energies, 2 runs (10 atoms, 240 k-points): 9 s (bands at 30 k-points) and 11 s (bands at 339 k-points) on 16 vCPUs (AMD EPYC).", "r²SCAN single point with band energies (10 atoms, 240 k-points, bands at 11 k-points): 21 s on 4 vCPUs (AMD EPYC).", "Together these used 20 vCPU-minutes."]}}